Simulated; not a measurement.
{"series": "A radical breaks one of a surface atom's bonds (the etchant: H; the surface: Si₀.₅Ge₀.₅(100)-(2×1), with one F on each dimer atom; the site: 5; the atom's end groups at first: F; the atom that the radical attacks: the reacting one; the kind of bond: one to the solid; the earlier steps' gas: F₂)", "what_changes": "the number of earlier steps on that atom, and where an atom has unlike bonds the one that breaks", "about": "These values are gathered from the members' own records, and the series may have further members that aren't given here. A pair of members is compared in the methods that have both. The methods disagree on it if two put it in opposite orders, each by more than any stated margin, and it's otherwise too close to tell if one is within that margin. Signs are counted likewise. A percentage is null where the mean size is within the margin. Agreement between methods doesn't show that they're right.", "quantities": [{"quantity": "the largest rise on the whole way from the reactants to the products, any desorption included, in eV", "methods_and_checks": [{"for": ["0, (*Ge)(*Si)(*SiF)GeF, bond to *Ge (a back bond)", "0, (*Ge)(*Si)(*SiF)GeF, bond to *Si (a back bond)", "1, (*Ge)(*Si)GeF₂, bond to *Ge (a back bond)"], "about": "Plane-wave PAW DFT on slabs in VASP 6.6.1, with no zero-point terms. A learned potential proposed the structures, r²SCAN+rVV10 converged them, and any other method is a single point on those. For five abstractions of H from silanes and germane by H or Br atoms in the gas, whose measured activation energies are 0.03 to 0.22 eV, r²SCAN+rVV10 and HSE06-D3(BJ) gave no barrier, and CCSD(T) on r²SCAN+rVV10's paths was 67% too low, so all missed our mark. The highest step of one atom's removal didn't predict the measured activation energies of eight whole etches of Si and SiO₂, and missed our mark. Three of those, all by halogens or their atoms, had a stage for which no path to a stable product was found, and the other five were off by 0.8 eV on average (about 80%). These checks, and any counts of repeated searches, are from calculations in our DFT code, another code. The quickest 26 of 28 steps that were searched afresh in both codes had the same sort of outcome, though in one a search found only a part of the path. Their r²SCAN+rVV10 barriers and other energies differed by a mean 0.018 eV (under 2%), and by at most 0.05 eV but for two reaction energies (0.13 and 0.28 eV), whose searches probably found different products. The other 2 weren't compared. RPBE has no dispersion term, so can put a state that dispersion binds, as it does a large adsorbed molecule, far too high. The methods' agreement is therefore also counted without it. A value “on a cluster” is a hybrid's on the slab, corrected to the named method on a cluster that is cut from it, and so isn't independent of that hybrid's."}, {"for": ["0, (*Ge)(*Si)(*SiF)GeF, bond to *SiF (a dimer bond)", "1, (*Ge)(*Si)GeF₂, bond to *Si (a back bond)"], "about": "Plane-wave PAW DFT on slabs in VASP 6.6.1, with no zero-point terms. A learned potential proposed the structures, r²SCAN+rVV10 converged them, and any other method is a single point on those. For five abstractions of H from silanes and germane by H or Br atoms in the gas, whose measured activation energies are 0.03 to 0.22 eV, r²SCAN+rVV10 and HSE06-D3(BJ) gave no barrier, and CCSD(T) on r²SCAN+rVV10's paths was 67% too low, so all missed our mark. The highest step of one atom's removal didn't predict the measured activation energies of eight whole etches of Si and SiO₂, and missed our mark. Three of those, all by halogens or their atoms, had a stage for which no path to a stable product was found, and the other five were off by 0.8 eV on average (about 80%). These checks, and any counts of repeated searches, are from calculations in our DFT code, another code. The quickest 26 of 28 steps that were searched afresh in both codes had the same sort of outcome, though in one a search found only a part of the path. Their r²SCAN+rVV10 barriers and other energies differed by a mean 0.018 eV (under 2%), and by at most 0.05 eV but for two reaction energies (0.13 and 0.28 eV), whose searches probably found different products. The other 2 weren't compared. RPBE has no dispersion term, so can put a state that dispersion binds, as it does a large adsorbed molecule, far too high. The methods' agreement is therefore also counted without it."}], "members": [{"member": "0, (*Ge)(*Si)(*SiF)GeF, bond to *Ge (a back bond)", "note": "No saddle was found. Its own record lists a doubt. A search for the etchant's first reaction there has a record of its own. Its path was found by leading the etchant in along one line, and a free one may react elsewhere first.", "r²SCAN+rVV10": 0.0}, {"member": "0, (*Ge)(*Si)(*SiF)GeF, bond to *Si (a back bond)", "note": "No saddle was found. Its own record lists a doubt. A search for the etchant's first reaction there has a record of its own. Its path was found by leading the etchant in along one line, and a free one may react elsewhere first.", "r²SCAN+rVV10": 0.0}, {"member": "0, (*Ge)(*Si)(*SiF)GeF, bond to *SiF (a dimer bond)", "note": "No path was found."}, {"member": "1, (*Ge)(*Si)GeF₂, bond to *Ge (a back bond)", "note": "No saddle was found. Its own record lists a doubt. Its path was found by leading the etchant in along one line, and a free one may react elsewhere first.", "r²SCAN+rVV10": 0.0}, {"member": "1, (*Ge)(*Si)GeF₂, bond to *Si (a back bond)", "note": "No path was found."}]}, {"quantity": "the reaction energy, in eV", "methods_and_checks": [{"for": ["0, (*Ge)(*Si)(*SiF)GeF, bond to *Ge (a back bond)", "0, (*Ge)(*Si)(*SiF)GeF, bond to *Si (a back bond)", "1, (*Ge)(*Si)GeF₂, bond to *Ge (a back bond)"], "about": "Plane-wave PAW DFT on slabs in VASP 6.6.1, with no zero-point terms. A learned potential proposed the structures, r²SCAN+rVV10 converged them, and any other method is a single point on those. For five abstractions of H from silanes and germane by H or Br atoms in the gas, whose measured activation energies are 0.03 to 0.22 eV, r²SCAN+rVV10 and HSE06-D3(BJ) gave no barrier, and CCSD(T) on r²SCAN+rVV10's paths was 67% too low, so all missed our mark. The highest step of one atom's removal didn't predict the measured activation energies of eight whole etches of Si and SiO₂, and missed our mark. Three of those, all by halogens or their atoms, had a stage for which no path to a stable product was found, and the other five were off by 0.8 eV on average (about 80%). These checks, and any counts of repeated searches, are from calculations in our DFT code, another code. The quickest 26 of 28 steps that were searched afresh in both codes had the same sort of outcome, though in one a search found only a part of the path. Their r²SCAN+rVV10 barriers and other energies differed by a mean 0.018 eV (under 2%), and by at most 0.05 eV but for two reaction energies (0.13 and 0.28 eV), whose searches probably found different products. The other 2 weren't compared. RPBE has no dispersion term, so can put a state that dispersion binds, as it does a large adsorbed molecule, far too high. The methods' agreement is therefore also counted without it. A value “on a cluster” is a hybrid's on the slab, corrected to the named method on a cluster that is cut from it, and so isn't independent of that hybrid's."}, {"for": ["0, (*Ge)(*Si)(*SiF)GeF, bond to *SiF (a dimer bond)", "1, (*Ge)(*Si)GeF₂, bond to *Si (a back bond)"], "about": "Plane-wave PAW DFT on slabs in VASP 6.6.1, with no zero-point terms. A learned potential proposed the structures, r²SCAN+rVV10 converged them, and any other method is a single point on those. For five abstractions of H from silanes and germane by H or Br atoms in the gas, whose measured activation energies are 0.03 to 0.22 eV, r²SCAN+rVV10 and HSE06-D3(BJ) gave no barrier, and CCSD(T) on r²SCAN+rVV10's paths was 67% too low, so all missed our mark. The highest step of one atom's removal didn't predict the measured activation energies of eight whole etches of Si and SiO₂, and missed our mark. Three of those, all by halogens or their atoms, had a stage for which no path to a stable product was found, and the other five were off by 0.8 eV on average (about 80%). These checks, and any counts of repeated searches, are from calculations in our DFT code, another code. The quickest 26 of 28 steps that were searched afresh in both codes had the same sort of outcome, though in one a search found only a part of the path. Their r²SCAN+rVV10 barriers and other energies differed by a mean 0.018 eV (under 2%), and by at most 0.05 eV but for two reaction energies (0.13 and 0.28 eV), whose searches probably found different products. The other 2 weren't compared. RPBE has no dispersion term, so can put a state that dispersion binds, as it does a large adsorbed molecule, far too high. The methods' agreement is therefore also counted without it."}], "members": [{"member": "0, (*Ge)(*Si)(*SiF)GeF, bond to *Ge (a back bond)", "note": "Its own record lists a doubt. A search for the etchant's first reaction there has a record of its own. It's to the lowest product found. The path's own is -1.11 eV in r²SCAN+rVV10.", "r²SCAN+rVV10": -1.25, "HSE06-D3(BJ)": -1.05, "rev-vdW-DF2": -1.36, "RPBE": -1.03}, {"member": "0, (*Ge)(*Si)(*SiF)GeF, bond to *Si (a back bond)", "note": "Its own record lists a doubt. A search for the etchant's first reaction there has a record of its own. It's to the lowest product found. The path's own is -1.05 eV in r²SCAN+rVV10.", "r²SCAN+rVV10": -1.19, "HSE06-D3(BJ)": -1.02, "rev-vdW-DF2": -1.32, "RPBE": -1.0}, {"member": "0, (*Ge)(*Si)(*SiF)GeF, bond to *SiF (a dimer bond)", "note": "Its own record lists a doubt. It's to the lowest product found.", "r²SCAN+rVV10": -1.48, "HSE06-D3(BJ)": -1.37, "rev-vdW-DF2": -1.5, "RPBE": -1.11}, {"member": "1, (*Ge)(*Si)GeF₂, bond to *Ge (a back bond)", "note": "Its own record lists a doubt. It's to the lowest product found. The path's own is -1.07 eV in r²SCAN+rVV10.", "r²SCAN+rVV10": -1.34, "HSE06-D3(BJ)": -1.2, "rev-vdW-DF2": -1.44, "RPBE": -1.21}, {"member": "1, (*Ge)(*Si)GeF₂, bond to *Si (a back bond)", "note": "Its own record lists a doubt. It's to the lowest product found. The first search's own product lies 0.24 eV lower in r²SCAN+rVV10, but is clearly another equation's.", "r²SCAN+rVV10": -1.29, "HSE06-D3(BJ)": -1.19, "rev-vdW-DF2": -1.41, "RPBE": -1.22}], "agreement": {"margin": 0.03, "all methods but RPBE": {"on_each_member's_sign": {"agree": 5, "disagree": 0}, "on_each_pair's_order": {"agree": 8, "disagree": 0, "too_close_to_tell": 2}}, "all methods": {"on_each_member's_sign": {"agree": 5, "disagree": 0}, "on_each_pair's_order": {"agree": 6, "disagree": 2, "too_close_to_tell": 2}}, "HSE06-D3(BJ) against r²SCAN+rVV10": {"on_each_member's_sign": {"agree": 5, "disagree": 0}, "on_each_pair's_order": {"agree": 8, "disagree": 0, "too_close_to_tell": 2}, "mean_difference": 0.144, "mean_absolute_difference_as_percent_of_the_mean_size": 11.0, "mean_absolute_difference_in_changes_between_members_as_percent_of_their_mean_size": 38.8}, "rev-vdW-DF2 against r²SCAN+rVV10": {"on_each_member's_sign": {"agree": 5, "disagree": 0}, "on_each_pair's_order": {"agree": 9, "disagree": 0, "too_close_to_tell": 1}, "mean_difference": -0.096, "mean_absolute_difference_as_percent_of_the_mean_size": 7.3, "mean_absolute_difference_in_changes_between_members_as_percent_of_their_mean_size": 35.8}, "RPBE against r²SCAN+rVV10": {"on_each_member's_sign": {"agree": 5, "disagree": 0}, "on_each_pair's_order": {"agree": 6, "disagree": 2, "too_close_to_tell": 2}, "mean_difference": 0.196, "mean_absolute_difference_as_percent_of_the_mean_size": 15.0, "mean_absolute_difference_in_changes_between_members_as_percent_of_their_mean_size": 103.0}}}]}